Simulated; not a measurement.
{"material": "amorphous Ge₁₆Sb₁₃Te₄₂Se₂₉", "family": "selector and phase-change alloys", "design": {"base": "Te", "second": "Se", "second_percent": 29, "third": "Ge", "third_percent": 16, "fourth": "Sb", "fourth_percent": 13}, "nominal_atomic_percent": {"Ge": 16.0, "Sb": 13.0, "Se": 29.0, "Te": 42.0}, "method": "One cell of this glass, which learned potentials quenched from the melt and DFT then relaxed. One cell's values scatter about the glass's. The melts were cooled under a load, which was chosen to bring six trial glasses near their measured densities. So fast a quench leaves more disorder than a real glass has, and the composition may really crystallise or unmix. VASP then calculated the cells in r²SCAN+rVV10 at one k-point, without spin. A cell counts as relaxed if no force is over 0.15 eV/Å. A learned potential proposes how the ions follow a strain or a field, and directions in which it slides are pinned. That can leave one cell's modulus a fifth too high. The moduli are Voigt's averages, an upper bound. Neighbours are counted within 0.4 Å of the sum of their covalent radii but not across four-membered rings, and their means are over the atoms. The mean bond length averages each kind of bond's median. The formation energy is from the elements' crystals and molecules, whose runs had their own cutoff and k-meshes, with no correction. The electrons' responses are plain r²SCAN's. The spectrum is of independent electrons on a finer mesh, with the empty bands raised by HSE06's shift. Tauc's line is fitted where α is 100,000 to 400,000 per cm. The index is at 1550 nm, from that spectrum alone. The index leaves out the defects' absorption, below the Tauc gap or under 0.25 eV in r²SCAN. A nearly gapless cell's index can be a fifth from the others'.", "check_against_measurements": {"summary": "Against measurements on chalcogenide films and glasses, this method's mean error, and its root-mean-square error in a change, were: density 3% low and 4% (32 cases, and 1 with no value); Young's modulus 14% low and 20% (32 cases); index 7% high and 11% (18 cases); dielectric constant κ 4% high and 24% (8 cases, and 2 with no value); Tauc gap 22% low and 29% (27 cases). Over amorphous materials of all sorts, they were 1% high and 2% for 50 bond lengths, and 1% high and 13% for 53 coordination numbers. Between like materials the Tauc gap did no better than predicting no change. There were too few cases to judge dielectric constant κ. No formation energy or thermal conductivity was compared.", "properties": {"density": {"bar": "met", "least_change_taken_as_resolved": "10%"}, "Young's modulus": {"bar": "missed, with an error in a change of 20%, against a bar of 13% and 44% for predicting no change", "least_change_taken_as_resolved": "22%"}, "refractive index": {"bar": "missed, with an error in a change of 11%, against a bar of 3.5% and 22% for predicting no change", "least_change_taken_as_resolved": "13%"}, "mean bond length": {"bar": "missed, with an error in a change of 2.7% among films, against a bar of 2% and 22% for predicting no change", "least_change_taken_as_resolved": "4%"}, "mean coordination number": {"bar": "missed, with an error in a change of 13% (15% among films), against a bar of 10% and 69% for predicting no change", "least_change_taken_as_resolved": "17%"}}, "failed": {"Tauc gap, between like materials": "an error in a change of 29%, against a bar of 9% and 24% for predicting no change"}}, "atoms_in_the_cell": {"Ge": 16, "Sb": 14, "Se": 30, "Te": 43}, "density_g_per_cm3": 5.185, "youngs_modulus_gpa": 17.8, "mean_coordination": 2.505, "mean_bond_length_angstrom": 2.639, "formation_energy_ev_per_atom": -0.053, "bulk_modulus_gpa": 14.872, "shear_modulus_gpa": 6.843, "failures": [], "structure_from_the_learned_potential": {"cubic_cell_side_angstrom": 14.954, "positions_angstrom": {"Ge": [[6.326, 0.311, 11.106], [9.273, 1.713, 2.105], [3.217, 5.452, 0.953], [0.483, 2.502, 4.616], [7.33, 1.111, 14.481], [6.136, 7.853, 6.998], [3.393, 10.249, 7.132], [6.353, 7.712, 0.941], [14.288, 13.276, 1.611], [9.562, 5.404, 7.112], [12.328, 3.867, 3.626], [13.597, 6.161, 6.806], [6.804, 3.021, 7.247], [0.447, 5.795, 3.513], [1.461, 11.425, 14.295], [4.236, 12.539, 10.392]], "Sb": [[12.707, 1.219, 14.656], [13.204, 10.167, 12.498], [4.048, 4.971, 8.61], [7.494, 10.872, 5.682], [7.672, 11.885, 12.347], [2.096, 8.382, 9.911], [4.098, 8.291, 3.724], [8.953, 8.808, 14.045], [3.504, 12.465, 2.115], [10.0, 1.4, 5.982], [5.53, 0.582, 3.817], [11.536, 13.174, 4.034], [2.516, 13.795, 5.801], [3.391, 2.915, 13.824]], "Se": [[2.678, 12.004, 8.589], [7.925, 2.862, 12.961], [1.954, 8.389, 7.303], [4.79, 6.074, 6.365], [14.797, 12.207, 12.754], [9.308, 0.08, 0.296], [14.23, 7.418, 4.716], [7.925, 11.127, 14.797], [7.978, 0.99, 7.666], [13.365, 3.606, 5.786], [6.314, 13.417, 9.6], [3.31, 10.746, 4.815], [5.568, 9.921, 8.044], [4.966, 9.564, 1.643], [10.951, 14.001, 6.608], [6.874, 8.452, 4.795], [0.458, 11.11, 1.473], [14.152, 4.276, 2.147], [6.562, 7.644, 13.57], [5.935, 14.494, 13.34], [12.037, 13.047, 0.956], [2.01, 4.506, 4.721], [3.143, 13.059, 14.552], [3.639, 5.522, 13.587], [11.183, 6.577, 5.938], [8.511, 7.867, 1.776], [2.209, 3.334, 1.177], [8.096, 4.269, 5.623], [4.66, 2.805, 6.377], [4.353, 7.101, 10.153]], "Te": [[0.032, 8.013, 13.297], [9.46, 9.718, 7.385], [10.943, 9.21, 3.545], [6.737, 4.352, 9.511], [12.252, 11.574, 8.713], [13.859, 0.396, 7.362], [9.186, 9.748, 11.29], [8.439, 0.052, 4.064], [8.709, 1.312, 11.09], [5.412, 5.715, 2.372], [1.59, 1.336, 7.069], [2.539, 9.236, 13.373], [9.511, 4.193, 0.742], [13.809, 3.551, 13.346], [11.805, 1.403, 3.044], [1.08, 4.974, 7.837], [12.972, 10.838, 4.573], [11.755, 7.677, 9.982], [14.355, 13.891, 4.17], [12.358, 0.489, 11.978], [2.578, 0.051, 3.172], [10.306, 5.474, 3.065], [14.309, 13.305, 9.216], [1.663, 7.403, 1.822], [10.238, 13.305, 9.7], [1.083, 2.549, 12.109], [5.066, 10.608, 11.924], [11.937, 9.971, 0.157], [5.231, 14.014, 6.271], [4.225, 1.683, 10.38], [12.631, 5.046, 9.705], [10.254, 3.785, 9.013], [9.106, 11.236, 3.308], [6.029, 2.416, 1.248], [13.77, 8.65, 8.342], [11.033, 13.001, 12.327], [12.432, 7.192, 0.147], [2.636, 14.486, 11.228], [0.348, 0.214, 0.116], [8.239, 7.359, 8.512], [10.58, 5.931, 13.563], [6.175, 13.344, 2.09], [0.727, 5.942, 10.405]]}}, "structure_relaxed_by_dft": {"cubic_cell_side_angstrom": 15.086, "positions_angstrom": {"Ge": [[6.317, 0.298, 11.16], [9.484, 1.739, 2.04], [3.149, 5.535, 0.977], [0.443, 2.449, 4.625], [7.397, 1.137, 14.552], [6.166, 7.886, 7.02], [3.435, 10.324, 7.104], [6.452, 7.664, 1.005], [14.438, 13.563, 1.691], [9.676, 5.392, 7.224], [12.482, 3.823, 3.686], [13.747, 6.308, 7.038], [6.906, 2.981, 7.359], [0.415, 5.794, 3.641], [1.299, 11.494, 14.424], [4.301, 12.577, 10.373]], "Sb": [[12.943, 1.411, 14.798], [12.809, 10.879, 12.591], [4.14, 4.968, 8.619], [7.565, 10.91, 5.744], [7.554, 11.784, 12.452], [2.281, 8.43, 9.968], [4.109, 8.336, 3.754], [9.095, 8.879, 14.364], [3.591, 12.498, 2.062], [10.145, 1.483, 5.993], [5.526, 0.625, 3.715], [11.679, 13.238, 4.23], [2.606, 13.909, 5.744], [3.506, 3.054, 13.886]], "Se": [[2.77, 12.129, 8.531], [7.948, 2.905, 13.049], [2.007, 8.456, 7.35], [4.857, 6.091, 6.379], [14.96, 12.405, 12.753], [9.345, 0.057, 0.287], [14.363, 7.429, 4.886], [7.741, 11.124, 14.921], [8.137, 0.971, 7.732], [13.486, 3.532, 5.836], [6.382, 13.506, 9.666], [3.387, 10.835, 4.782], [5.577, 9.933, 8.097], [4.937, 9.488, 1.567], [11.111, 14.21, 6.674], [6.931, 8.489, 4.834], [0.418, 11.4, 1.555], [14.265, 4.341, 2.189], [6.838, 7.56, 13.77], [6.0, 14.633, 13.412], [12.185, 13.376, 0.888], [1.962, 4.495, 4.858], [3.225, 12.879, 14.587], [3.637, 5.716, 13.765], [11.364, 6.562, 6.112], [8.551, 7.868, 1.954], [2.196, 3.379, 1.061], [8.212, 4.249, 5.732], [4.759, 2.733, 6.526], [4.497, 7.096, 10.186]], "Te": [[14.564, 8.136, 13.158], [9.509, 9.667, 7.449], [10.985, 9.26, 3.655], [6.76, 4.364, 9.61], [12.354, 11.755, 8.899], [14.029, 0.308, 7.41], [9.283, 9.716, 11.524], [8.48, 0.263, 4.056], [8.588, 1.53, 10.982], [5.358, 5.727, 2.417], [1.581, 1.318, 7.038], [2.003, 9.019, 13.767], [10.001, 4.125, 0.755], [14.056, 3.627, 13.357], [11.937, 1.338, 3.104], [1.052, 5.075, 7.839], [13.075, 10.875, 4.668], [11.838, 7.74, 10.134], [14.486, 14.044, 4.301], [12.471, 0.568, 12.168], [2.617, 15.048, 3.081], [10.481, 5.43, 3.134], [14.472, 13.414, 9.379], [1.588, 7.449, 1.977], [10.295, 13.383, 9.859], [1.209, 2.528, 12.19], [4.947, 10.599, 11.91], [12.047, 10.705, 0.274], [5.332, 14.107, 6.16], [4.153, 1.526, 10.347], [12.85, 5.155, 9.746], [10.602, 3.718, 8.994], [9.18, 11.328, 3.373], [6.087, 2.483, 1.15], [13.824, 8.703, 8.429], [10.946, 13.319, 12.541], [12.745, 7.695, 0.312], [2.724, 14.469, 11.369], [0.42, 0.289, 0.149], [8.258, 7.328, 8.586], [11.134, 6.189, 13.802], [6.224, 13.511, 1.991], [0.841, 6.014, 10.447]]}}, "run_times": ["melt and quench on a learned NEP in LAMMPS, and an anneal on PET-MAD-S 1.6, 6 runs (97 to 103 atoms): 638 to 697 s each on 4 vCPUs (Intel Xeon).", "r²SCAN+rVV10 relaxation in VASP, 6 runs (97 to 103 atoms): 475 to 2,628 s each on 16 vCPUs (AMD EPYC, Intel Xeon).", "r²SCAN response to a field in VASP, with no result: 143 s on 16 vCPUs (AMD EPYC).", "r²SCAN+rVV10 elastic constants in VASP, 6 runs (97 to 103 atoms): 892 to 1,476 s each on 16 vCPUs (AMD EPYC, Intel Xeon).", "HSE06 levels in VASP, 4 runs (97 to 103 atoms): 194 to 997 s each on 16 vCPUs (AMD EPYC, Intel Xeon).", "r²SCAN optical spectrum in VASP, 4 runs (97 to 103 atoms): 585 to 870 s each on 16 vCPUs (AMD EPYC, Intel Xeon).", "r²SCAN response to a field in VASP, 3 runs (97 to 103 atoms): 2,063 to 2,217 s each on 16 vCPUs (AMD EPYC, Intel Xeon).", "r²SCAN+rVV10 force constants in VASP, 3 runs (97 to 103 atoms): 730 to 1,179 s each on 16 vCPUs (AMD EPYC)."]}